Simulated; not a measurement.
{"formula": "Be2Si2As3P", "space_group": "C2", "property": "band gap under pressure", "method": {"name": "r²SCAN, from cells of slightly less and more volume with the shape and atoms relaxed, at 0 K", "program": "dft", "known_error": "In our tests of r²SCAN on nine mostly stiff crystals without moments, the gap's dE/d ln V was on average 1.0 eV from the measured one and its dE/dP 7 meV per GPa, though a soft crystal's error per GPa can be many times that."}, "notes": ["The remaining notes are on the crystal's structure and ground state.", "The gap in r²SCAN is typically 20 to 30% too narrow, by our tests."], "structure": {"cell": {"a": 11.766, "b": 5.283, "c": 5.275, "beta": 116.52}, "sites": [["Be", "4c", 0.1219, 0, 0.8638], ["Si", "4c", 0.1232, 0.5138, 0.379], ["As", "2a", 0, 0.2419, 0], ["As", "4c", 0.25, 0.2577, 0.7682], ["P", "2b", 0, 0.7697, 0.5]], "relaxed_in": "r²SCAN", "starting_structure": "a calculated one from the Open Quantum Materials Database"}, "values": {"gap_slope_with_pressure_meV_per_GPa": -27.1, "gap_slope_with_log_volume_eV": 2.38, "least_direct_gap_slope_with_log_volume_eV": 2.31, "hydrostatic_bulk_modulus_GPa": 87.7}, "ground_state": {"method": "r²SCAN", "program": "dft", "energy_above_hull_meV_per_atom": 4, "band_gap_eV": 1.26, "magnetic_order": "none"}, "notes_on_the_results": {"notes": ["With 2% less and more volume (steps of 0.02 in ln V), and the shape and atoms relaxed, the pressure changes by +1.83 and −1.68 GPa, which is a bulk modulus of 87.7 GPa. Each 1% of volume changes a by 0.33%, b by 0.33% and c by 0.34%, and the angles too.", "The r²SCAN gap changes by −50 meV when squeezed and by +46 meV when stretched, so dE/d ln V is 2.38 eV and dE/dP is −27.1 meV per GPa.", "The least direct gap changes by −48 meV when squeezed and by +45 meV when stretched, so its dE/d ln V is 2.31 eV and its dE/dP is −26.3 meV per GPa."]}, "run_times": {"this_property": ["r²SCAN relaxation in a fixed cell, 7 runs (8 atoms, 245 k-points): from 9 s (1 step) to 18 s (4 steps) on 16 vCPUs (AMD EPYC), summing to 93 s.", "r²SCAN single point with band energies, 3 runs (8 atoms): from 10 s (72 k-points, bands at 42 k-points) to 12 s (60 k-points, bands at 43 k-points) on 4 vCPUs (AMD EPYC), summing to 33 s.", "Together these used 27 vCPU-minutes."]}}